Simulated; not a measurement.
{"formula": "Ba3FeF9", "space_group": "Pnma", "property": "magnetic ground state among collinear orders", "method": {"name": "r²SCAN+U (U = 2.5 eV on Fe)", "program": "dft", "known_error": "On oxides and halides with a U in our tests, it told rightly whether a magnet has a net moment or is an antiferromagnet in 158 of 184, missed measured ordered moments by 0.3 μB on average, and gave an order to 10 of 11 that really have none. Its competing phases and elements may have used any of our builds. Put on one zero, their energies agreed within 0.13 meV per atom in nine of ten, but about one magnetic run in fifty ended in another state."}, "notes": ["The moments are spins alone, and a site's is that within a sphere whose radius is about 0.4 of its atom's shortest bond.", "A label such as F1 counts that element's sites, in the structure's order.", "In our tests on five chlorides and bromides, the gap in r²SCAN with a U was up to 1.5 eV too narrow. We have tested no fluoride, whose gap may be several eV too narrow."], "caution": "Some of these results are doubtful; see the notes after them.", "values": {"magnetic_order": "ferromagnetic", "kind_of_order_is_decided_in_this_method": false, "net_moment_μB_per_formula_unit": 5.0, "magnetisation_T": 0.27, "site_moments_μB": {"Fe": 4.05, "F1": 0.1, "F2": 0.09, "F4": 0.08, "F5": 0.11}, "list_of_orders": [{"order": "spins opposed in half of the Fe–Fe pairs at 5.63 Å and half at 5.85 Å", "energy_meV_per_magnetic_atom": -0.4}, {"order": "spins opposed in 3/4 of the Fe–Fe pairs at 5.63 Å and half at 5.85 Å", "energy_meV_per_magnetic_atom": -0.3}, {"order": "spins opposed in all of the Fe–Fe pairs at 5.63 Å and half at 5.85 Å", "energy_meV_per_magnetic_atom": -0.2}, {"order": "spins opposed in none of the Fe–Fe pairs at 5.63 Å and all at 5.85 Å", "energy_meV_per_magnetic_atom": 0.0}, {"order": "parallel spins", "energy_meV_per_magnetic_atom": 0}]}, "structure": {"cell": {"a": 10.196, "b": 5.63, "c": 14.982}, "sites": [["Ba", "4c", 0.0534, 0.25, 0.1001], ["Ba", "4c", 0.1713, 0.25, 0.5398], ["Ba", "4c", 0.2646, 0.25, 0.8224], ["Fe", "4c", 0.479, 0.25, 0.1707], ["F", "4c", 0.1508, 0.25, 0.2736], ["F", "4c", 0.3211, 0.25, 0.0985], ["F", "4c", 0.3485, 0.25, 0.6546], ["F", "8d", 0.0483, 0.004, 0.4098], ["F", "8d", 0.0771, 0.5097, 0.7513], ["F", "8d", 0.1469, 0.0023, 0.9579]], "relaxed_in": "r²SCAN+U (U = 2.5 eV on Fe)", "starting_structure": "a guess, made by putting other elements into another crystal's structure, and relaxing or resizing it with learned potentials"}, "ground_state": {"method": "r²SCAN+U", "program": "dft", "energy_above_hull_meV_per_atom": 3}, "notes_on_the_results": {"notes": ["By their coarse meshes of k-points, the list's energies can be several meV off.", "The lowest orders that were compared lie within 1 meV per magnetic atom of each other, so in this method the crystal would order only below about 10 K, if at all, unless other pairs of spins couple more strongly.", "The magnetic order is undecided, since the lowest states are too close to rank with confidence. One of them has opposed spins and no net moment, and the values are for another.", "No state is clearly lower than this one, of those found from 11 collinear starts. The list's distances and energies, per Fe, are from rougher runs with fewer k-points, on the structure relaxed from parallel spins. With the full k-points, and relaxed only where that promised a gain, the best other state lies 0.4 meV per Fe lower. That is so slight that parallel spins are shown by convention. The gap depends on the order: in r²SCAN+U and on the same k-points, another state, with opposed spins and no net moment, has a gap that is 0.06 eV wider. The list leaves out further states, from 0.0 up."]}}